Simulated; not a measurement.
{"formula": "C10H5Cl4NS2", "space_group": "P2_1", "property": "Bader charges", "method": {"name": "r²SCAN+rVV10, with Bader's analysis of the density", "program": "our DFT code", "known_error": "In our tests on over 100 crystals, our DFT code's and VASP's mean charges of an element differed by 0.01 e in the median, and by about 0.3 e at most, in perchlorates, where our DFT code's match a calculation with all the electrons."}, "notes": ["Sites are numbered by element in the order of the structure's list, and are given only where an element's atoms differ by 0.05 e or more.", "A Bader charge is not an oxidation state: in a salt it's usually smaller, and in an alloy it also counts how the atoms share the space.", "Our own script averages the atoms' charges, and gives any maximum of the density on a bond between two like atoms of a non-metal or metalloid to those atoms.", "The remaining notes are on the crystal's structure and ground state.", "In a crystal of molecules, the gap in r²SCAN+rVV10 was typically 35 to 45% narrower than by G₀W₀ in our tests."], "values": {"mean_charges_e": {"C": 0.09, "H": 0.09, "N": -1.23, "S": 0.32, "Cl": -0.18}, "charges_of_unlike_sites_e": {"C1": 0.0, "C2": 0.51, "C3": -0.02, "C4": -0.02, "C5": -0.29, "C6": 0.32, "C7": 0.02, "C8": 0.01, "C9": 0.31, "C10": 0.03, "H1": 0.06, "H2": 0.08, "H3": 0.14, "H4": 0.07, "H5": 0.08, "S1": 0.39, "S2": 0.25, "Cl1": -0.14, "Cl2": -0.17, "Cl3": -0.16, "Cl4": -0.25}, "mean_basin_volumes_Å3": {"C": 10.0, "H": 6.3, "N": 15.2, "S": 24.5, "Cl": 29.4}}, "structure": {"cell": {"a": 10.168, "b": 6.011, "c": 10.559, "beta": 101.89}, "sites": [["C", "2a", 0.0636, 0, 0.37], ["C", "2a", 0.0686, 0.491, 0.7166], ["C", "2a", 0.1179, 0.8149, 0.4427], ["C", "2a", 0.1382, 0.1972, 0.382], ["C", "2a", 0.1472, 0.3028, 0.7471], ["C", "2a", 0.2407, 0.6408, 0.8502], ["C", "2a", 0.2431, 0.8255, 0.5247], ["C", "2a", 0.2631, 0.2104, 0.4643], ["C", "2a", 0.2585, 0.8753, 0.0779], ["C", "2a", 0.3146, 0.0237, 0.535], ["H", "2a", 0.0617, 0.6609, 0.4369], ["H", "2a", 0.0974, 0.3397, 0.3242], ["H", "2a", 0.1261, 0.133, 0.7154], ["H", "2a", 0.2844, 0.6825, 0.5817], ["H", "2a", 0.3215, 0.362, 0.4719], ["N", "2a", 0.1238, 0.6818, 0.7754], ["S", "2a", 0.2915, 0.3669, 0.8523], ["S", "2a", 0.3453, 0.8351, 0.9437], ["Cl", "2a", 0.1003, 1.009, 0.0304], ["Cl", "2a", 0.2328, 0.618, 0.1538], ["Cl", "2a", 0.3695, 0.0494, 0.1871], ["Cl", "2a", 0.47, 0.0395, 0.6399]], "relaxed_in": "r²SCAN+rVV10", "starting_structure": "a measured one from the Crystallography Open Database"}, "ground_state": {"method": "r²SCAN+rVV10", "program": "our DFT code", "energy_above_hull_meV_per_atom": 298, "magnetic_order": "none"}, "notes_on_the_results": {"notes": ["The remaining notes are on the crystal's structure and ground state.", "Its volume ends 6% smaller than in the measured structure from which it began. The calculation leaves out thermal and zero-point expansion."]}, "run_times": {"this_property": ["Our DFT code, r²SCAN+rVV10 single point with Bader charges (44 atoms, 60 k-points): 39 s on 16 vCPUs (Intel Xeon)."]}}